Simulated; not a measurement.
{"formula": "Cr8Ir", "space_group": "I4/mmm", "property": "Bader charges", "method": {"name": "r²SCAN, with Bader's analysis of the density", "program": "our DFT code", "known_error": "In our tests on over 100 crystals, our DFT code's and VASP's mean charges of an element differed by 0.01 e in the median, and by about 0.3 e at most, in perchlorates, where our DFT code's match a calculation with all the electrons."}, "notes": ["Sites are numbered by element in the order of the structure's list, and are given only where an element's atoms differ by 0.05 e or more.", "A Bader charge is not an oxidation state: in a salt it's usually smaller, and in an alloy it also counts how the atoms share the space.", "Our own script averages the atoms' charges, and gives any maximum of the density on a bond between two like atoms of a non-metal or metalloid to those atoms.", "Electrons between the atoms, as in an electride, count as an atom's unless the density has a maximum there.", "The values leave out spin–orbit coupling.", "The remaining notes are on the crystal's structure and ground state.", "r²SCAN puts the magnetic metals Cr, Fe and Co too low in energy beside many of their compounds, so one that has been made can seem unstable, most of all where that element is among its competing phases.", "r²SCAN can give a metal moments that are too large, or that the real one lacks, and can choose the wrong order.", "r²SCAN's large moments on Cr made several metals' volumes over 5% too large in our tests."], "values": {"mean_charges_e": {"Cr": 0.2, "Ir": -1.56}, "charges_of_unlike_sites_e": {"Cr1": 0.27, "Cr2": 0.12}, "mean_basin_volumes_Å3": {"Cr": 12.3, "Ir": 20.1}}, "structure": {"cell": {"a": 8.928, "c": 2.976}, "sites": [["Cr", "8h", 0.3298, 0.3298, 0], ["Cr", "8i", 0.332, 0, 0], ["Ir", "2a", 0, 0, 0]], "relaxed_in": "r²SCAN", "starting_structure": "a calculated one from the Alexandria database"}, "ground_state": {"method": "r²SCAN", "program": "our DFT code", "energy_above_hull_meV_per_atom": 61, "magnetic_order": "antiferromagnetic"}, "run_times": {"this_property": ["Our DFT code, r²SCAN single point with Bader charges (18 atoms, 352 k-points, spin-polarised): 36 s on 16 vCPUs (Intel Xeon)."]}}